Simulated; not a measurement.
{"formula": "LiCe2AgO2Te2", "space_group": "P-4m2", "property": "Bader charges", "method": {"name": "r²SCAN, with Bader's analysis of the density", "program": "our DFT code", "known_error": "In our tests on over 100 crystals, our DFT code's and VASP's mean charges of an element differed by 0.01 e in the median, and by about 0.3 e at most, in perchlorates, where our DFT code's match a calculation with all the electrons."}, "notes": ["A Bader charge is not an oxidation state: in a salt it's usually smaller, and in an alloy it also counts how the atoms share the space.", "Our own script averages the atoms' charges, and gives any maximum of the density on a bond between two like atoms of a non-metal or metalloid to those atoms.", "The values leave out spin–orbit coupling.", "The remaining notes are on the crystal's structure and ground state.", "r²SCAN leaves the 4f electron of trivalent Ce at the Fermi level, which can make an insulator a metal. A partly filled 4f shell has several states in r²SCAN, and a calculation can end in one that is up to 0.1 eV per atom above the lowest.", "Beside the open 4f shell of trivalent Ce, Eu or Yb, the gap in r²SCAN usually opens at the 4f levels, and was 4 to 8 times too narrow in our tests on five oxides.", "r²SCAN can choose the wrong magnetic order, or give one to a crystal that really has none."], "caution": "The crystal's structure or ground state is in some doubt; see the notes after the results.", "structure": {"cell": {"a": 4.201, "c": 9.769}, "sites": [["Li", "1a", 0, 0, 0], ["Ag", "1b", 0.5, 0.5, 0], ["Ce", "2g", 0, 0.5, 0.3838], ["O", "1c", 0.5, 0.5, 0.5], ["O", "1d", 0, 0, 0.5], ["Te", "2g", 0, 0.5, 0.8076]], "relaxed_in": "r²SCAN", "starting_structure": "a calculated one from the Open Quantum Materials Database"}, "values": {"mean_charges_e": {"Li": 0.88, "Ag": -0.02, "Ce": 2.01, "O": -1.34, "Te": -1.09}, "mean_basin_volumes_Å3": {"Li": 3.8, "Ag": 23.6, "Ce": 19.7, "O": 13.5, "Te": 39.3}}, "ground_state": {"method": "r²SCAN", "program": "our DFT code", "energy_above_hull_meV_per_atom": 4, "magnetic_order": "ferromagnetic", "kind_of_order_is_decided_in_this_method": false}, "notes_on_the_results": {"notes": ["The remaining notes are on the crystal's structure and ground state.", "The magnetic order is undecided, since no other order was obtained on this structure.", "A distortion to a lower symmetry shifts atoms by up to 0.01 Å, which is averaged out in the structure that is given."]}, "run_times": {"this_property": ["Our DFT code, r²SCAN single point with Bader charges (32 atoms, 64 k-points, spin-polarised): 43 min on 16 vCPUs (Intel Xeon)."]}}